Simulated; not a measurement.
{"formula": "La2TiRh4Ge3", "space_group": "P-4m2", "property": "Bader charges", "method": {"name": "r²SCAN, with Bader's analysis of the density", "program": "our DFT code", "known_error": "In our tests on over 100 crystals, our DFT code's and VASP's mean charges of an element differed by 0.01 e in the median, and by about 0.3 e at most, in perchlorates, where our DFT code's match a calculation with all the electrons."}, "notes": ["Sites are numbered by element in the order of the structure's list, and are given only where an element's atoms differ by 0.05 e or more.", "A Bader charge is not an oxidation state: in a salt it's usually smaller, and in an alloy it also counts how the atoms share the space.", "Our own script averages the atoms' charges, and gives any maximum of the density on a bond between two like atoms of a non-metal or metalloid to those atoms.", "Electrons between the atoms, as in an electride, count as an atom's unless the density has a maximum there."], "values": {"mean_charges_e": {"La": 1.54, "Ti": 1.29, "Rh": -0.97, "Ge": -0.16}, "charges_of_unlike_sites_e": {"Rh1": -0.63, "Rh2": -0.65, "Rh3": -1.31, "Ge1": -0.32, "Ge2": -0.07}, "mean_basin_volumes_Å3": {"La": 20.9, "Ti": 11.4, "Rh": 20.6, "Ge": 17.0}}, "structure": {"cell": {"a": 4.187, "c": 10.648}, "sites": [["La", "2g", 0, 0.5, 0.254], ["Ti", "1a", 0, 0, 0], ["Rh", "1c", 0.5, 0.5, 0.5], ["Rh", "1d", 0, 0, 0.5], ["Rh", "2g", 0, 0.5, 0.8628], ["Ge", "1b", 0.5, 0.5, 0], ["Ge", "2g", 0, 0.5, 0.6246]], "relaxed_in": "r²SCAN", "starting_structure": "a calculated one from the Alexandria database"}, "ground_state": {"method": "r²SCAN", "program": "our DFT code", "energy_above_hull_meV_per_atom": 6, "magnetic_order": "none"}, "run_times": {"this_property": ["Our DFT code, r²SCAN single point with Bader charges (10 atoms, 486 k-points): 50 s on 4 vCPUs (AMD EPYC)."]}}